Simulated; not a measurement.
{"fragment": "Si2H6", "formula": "Si2H6", "covered_by": "iPr-dad*, 1 in the cell, or 0.6 a nm²", "abbreviations": {"iPr-dad": "1,4-diisopropyl-1,4-diazabutadiene, C8H16N2"}, "face": "CoSi(100)", "about": "Part of a network of reactions for the thermal atomic layer deposition of CoSi on itself. The slab was cut from the crystal at rev-vdW-DF2's lattice (a = 4.419 Å), and is 7.5 Å thick, with its lowest 50% of atoms held and Co and Si outermost. In rev-vdW-DF2 it had the lowest surface energy, by only 1 to 3%, of 29 endings of 6 low-index faces that aren't polar, each in its smallest cell, at chemical potentials midway between those of the film's equilibria with its two neighbouring solids. In rev-vdW-DF2's tests of this slab with Cl, CO and an adatom, a finer k-mesh than the energies' moved an energy of adsorption by up to 0.008 eV (0.5%), a wider cell (where the site was the same) by 0.005 eV (0.3%), and more held layers by 0.01 eV (0.7%), where the percentages are of those energies' mean size. The clean slab has no moment in rev-vdW-DF2, but r²SCAN+rVV10 has a magnetic state that is 20 meV an atom lower, which isn't used.", "method": "Plane-wave PAW DFT in our DFT code. rev-vdW-DF2 made the structures and vibrations, from starts that learned potentials proposed, and r²SCAN+rVV10, optB88-vdW and RPBE are single points on those structures. optB88-vdW is close kin to rev-vdW-DF2, so their agreement shows little. RPBE has no dispersion, so it binds large fragments too weakly, to the slab and to each other. A star marks what is adsorbed. Energies are electronic, with no zero-point energy unless they say so. PET-MAD ran with D3 dispersion. The slab is Co64Si64, with its lowest 64 atoms held, in a cell of 1.56 nm² by 27.5 Å, with a dipole correction. Its k-mesh is 2×2 shifted for structures and 2×2 shifted for energies, which are extrapolated from a Gaussian smearing of 0.2 eV. Each energy had a search for lower electronic states. rev-vdW-DF2's also tested for a magnet, and the other methods have spin only where it found one. In a bond or a structure the slab's atoms are marked (s) and the layer's (l), and z is from the slab's highest atom under the layer alone. Atoms count as bonded within 1.22 times the sum of their covalent radii plus 0.1 Å, and hollows of different stacking aren't told apart. Wavenumbers are with the slab held still, so by the reduced mass the stretch of a bond to one of its atoms is too low, by up to about half where that atom is much the lighter. The layer is held still too, so the stretch of a heavy atom's bond to one of its light atoms can be several times too low. The layer's copies are spectators, and whatever the equation names is added to them. Every structure has that same count, which stay whole on the slab but are arranged anew, and its energy is taken against the layer alone, as its own search arranged it, which needn't be the lowest way. What is added can squeeze the spectators into the rest of a small cell, which can cost more than on a wide face at this coverage. Only a metal atom that is added, bare or in a complex, may bond to spectators, and not if one of its ligands is their like. Any other bond to one counts as another species, and so as another step. Whether such a layer would form, or last at a process's temperature, isn't tested here.", "the_layer_alone_in_rev-vdW-DF2": {"copies_by_their_bonds": {"C to 1 Co; C to 1 Co and 1 Si; N to 1 Co and 1 Si; N to 1 Si": 1}}, "known_errors": ["Against 9 binding energies of H, O and small molecules on Ru, Rh and Ir, derived from measurements, the mean absolute error was 0.33 eV (29% of the mean size) in rev-vdW-DF2, 0.49 (43%) in r²SCAN+rVV10, 0.33 (29%) in optB88-vdW and 0.29 (25%) in RPBE. In rev-vdW-DF2, all of them were too strong. RPBE's error is mostly that of NH₃ and two alkanes, which it binds too weakly or not at all. In rev-vdW-DF2, 7 differences between them of over 0.2 eV (0.61 on average) were 25% off, and 100% had the right sign. So rev-vdW-DF2 missed our pass mark (0.2 eV and 25%, with differences under 50% off and 85% right in sign). Trends between faces are barely tested. No measured case had a halogen, a precursor or a large ligand, or was on Mo or a compound.", "That check is of clean faces. Among spectators only two values were checked, water's binding among O on Ru and CO's barrier to burning among O on Rh (with 0.44 of a layer, against the measured 0.5), and the mean absolute error was 0.18 eV (20% of the mean size) in rev-vdW-DF2, 0.33 (37%) in r²SCAN+rVV10, 0.18 (21%) in optB88-vdW and 0.27 (30%) in RPBE. These are too few for a pass.", "A lower arrangement may exist. A fragment that is no step's reactant has seldom had such a start.", "Of 161 random states and tops on covered faces, a search twice as long from another seed found one lower by over 0.1 eV for 29 (18%), by 1.12 eV at most, and only a higher one for 25. It found one for 1 of the 2 that had none.", "In 14 random cases with no spin in the narrower cells, VASP's r²SCAN+rVV10 gave the saddles' heights over their two ends within 0.008 eV of this program's on average (1.0% of their mean size), and 0.04 eV at worst."], "search": "The learned potential PET-MAD relaxed 56 starts, and then 32 changes to the lowest. The starts brought the free molecule down onto the layer or into a hole in it, or took its poses from the clean face, so a lower form may lie behind a barrier. Some were set aside, as it broke up (9 starts). Another learned potential relaxed the lowest again. DFT relaxed 5 of the proposed structures.", "reaction": "Si2H6(g) → Si2H6*", "its_energy_eV": {"covered": {"rev-vdW-DF2": -2.44, "r²SCAN+rVV10": -2.73, "optB88-vdW": -2.28, "RPBE": -1.28, "range": "1.45 eV, 66% of their mean size (0.45 eV without RPBE)", "signs": "agree"}}, "entrance": "PET-MAD pressed the molecule through the layer onto the slab and lifted it off in several ways, and DFT relaxed only the highest point of the lowest one or two, with the height of its centre held and springs that keep its bonds from stretching far, which can raise it. A point whose layer then moved by over 0.8 Å is passed over, so the easiest way in may be lower. It lay 5.7 Å from the slab, and at -0.14 eV against the free molecule in rev-vdW-DF2. So no clear barrier over the gas was seen, but the potential may hide one further in. The layer moved by up to 0.3 Å in that relaxation, so a point further in may lie higher.", "in_rev-vdW-DF2": {"bonded": "Si to 1 Co (×2); H to 1 Co (×2)", "bonds_to_the_slab_Å": {"Si1–Co(s)": [2.31], "H4–Co(s)": [1.53], "Si5–Co(s)": [2.32], "H7–Co(s)": [1.52]}, "own_bonds_Å": {"Si1–H2": 1.51, "Si1–H3": 1.51, "Si1–H4": 1.8, "Si1–Si5": 2.42, "Si5–H6": 1.51, "Si5–H7": 1.84, "Si5–H8": 1.51}, "bader_charge_e": -0.13, "bader_charges_e": {"Si1": 1.57, "H2": -0.65, "H3": -0.65, "H4": -0.33, "Si5": 1.53, "H6": -0.66, "H7": -0.29, "H8": -0.65}, "work_function_eV": {"the_layer_alone": 3.91, "with_it": 4.21}, "wavenumbers_cm-1": "62 76 145 228 245 339 350 376 439 472 633 680 682 730 786 887 893 900 1795 1845 2032 2041 2048 2057", "moment_of_the_cell_μB": {"the_layer_alone": 0.19, "with_it": 0}, "to_the_nearest_spectators_Å": ["H4–H(l) 2.61"], "structure_Å": "Si1 0.00 0.00 2.15; H2 1.04 -0.43 3.16; H3 -0.78 1.08 2.86; H4 1.15 1.17 1.41; Si5 -1.53 -1.88 2.13; H6 -0.72 -3.00 2.76; H7 -2.84 -2.96 1.41; H8 -2.54 -1.51 3.19; Co(s) 0.71 0.63 0.05; Co(s) -2.37 -2.48 0.05; H(l) 1.43 3.38 2.78"}, "notes": ["So that value says nothing of the layer's effect, and isn't given."], "doubts": ["Some of these results are doubtful; see the notes after them."], "notes_on_the_results": {"doubts": ["On PET-MAD 9 of 56 starts of Si2H6* broke up, so it may split where it reaches the slab, as most of those starts put it in a ready hole in the layer. Its state is only the lowest that stayed whole.", "The layer alone has a moment, but r²SCAN+rVV10 would make the whole slab a magnet. So that method ran without spin, and its energy includes rev-vdW-DF2's change with spin, of -0.00 eV."]}, "run_times": ["a search for a fragment's layers with the learned potential PET-MAD (284 atoms): 8,229 s on 16 vCPUs (AMD EPYC).", "anneals by molecular dynamics, and relaxations with a learned potential, and not DFT (154 atoms): 117 s on one shared H100.", "relaxations with a learned potential, and not DFT, 2 runs (154 to 162 atoms): 1 to 3 s each on one shared H100.", "rev-vdW-DF2 relaxation of a slab in our DFT code, 10 runs (154 to 162 atoms): 259 to 1,977 s each on 16 vCPUs (AMD EPYC, Intel Xeon).", "rev-vdW-DF2 single point on a slab in our DFT code, with a search for lower electronic states, 7 runs (154 to 162 atoms): 54 to 2,321 s each on 16 vCPUs (AMD EPYC, Intel Xeon).", "a search for a fragment's poses with the learned potential PET-MAD (136 atoms): 817 s on 16 vCPUs (AMD EPYC).", "a search for a fragment's poses among spectators with the learned potential PET-MAD (162 atoms): 1,359 s on 16 vCPUs (Intel Xeon).", "r²SCAN+rVV10 single point on a slab in our DFT code, with a search for lower electronic states, 4 runs (154 to 162 atoms): 284 to 500 s each on 16 vCPUs (AMD EPYC, Intel Xeon).", "optB88-vdW single point on a slab in our DFT code, with a search for lower electronic states, 4 runs (154 to 162 atoms): 75 to 1,597 s each on 16 vCPUs (AMD EPYC, Intel Xeon).", "RPBE single point on a slab in our DFT code, with a search for lower electronic states, 4 runs (154 to 162 atoms): 47 to 2,979 s each on 16 vCPUs (AMD EPYC, Intel Xeon).", "rev-vdW-DF2 force constants of an adsorbate by finite differences in our DFT code, 2 runs (162 atoms): 606 to 1,587 s each on 16 vCPUs (AMD EPYC, Intel Xeon).", "rev-vdW-DF2 relaxation with a molecule's height held in our DFT code, with the learned potential PET-MAD choosing the steps, 2 runs (162 atoms): 143 to 263 s each on 16 vCPUs (AMD EPYC)."]}